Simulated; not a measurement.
{"formula": "ScMg3", "space_group": "P4/mmm", "property": "plasma frequency and Fermi velocity", "method": {"name": "r²SCAN", "program": "The DFT code and BoltzTraP2 26.3.1", "known_error": "In our tests on 28 metals, its plasma frequencies missed the measured ones by 13% in the median and were mostly too high, most of all in the magnets Fe and FeSn, at 1.7 and 2.6 times the measured."}, "notes": ["BoltzTraP2 interpolated the bands from 216 irreducible k-points. The sums over the Fermi surface are at 300 K, without spin–orbit coupling. The plasma frequency is Drude's, unscreened. All electrons are taken to have one mean free path λ, which isn't calculated. Correlations that make electrons heavier are left out."], "values": {"plasma_frequency_eV": 4.64, "rms_fermi_velocity_1e5_m_per_s": 5.1, "resistivity_times_mean_free_path_1e-16_ohm_m2": 13.0, "lowest_plasma_frequency_eV": 4.31, "highest_plasma_frequency_eV": 5.25, "resistivity_times_mean_free_path_along_best_axis_1e-16_ohm_m2": 11.8, "resistivity_times_mean_free_path_along_worst_axis_1e-16_ohm_m2": 13.7}, "structure": {"cell": {"a": 4.854, "c": 3.873}, "sites": [["Sc", "1a", 0, 0, 0], ["Mg", "1c", 0.5, 0.5, 0], ["Mg", "2e", 0, 0.5, 0.5]], "relaxed_in": "r²SCAN", "starting_structure": "a calculated one from the Alexandria database"}, "ground_state": {"method": "r²SCAN", "program": "dft", "energy_above_hull_meV_per_atom": 0, "magnetic_order": "none"}, "notes_on_the_results": {"notes": ["The plasma frequency is 4.31 eV in the ab plane and 5.25 along c, with a root mean square of 4.64. On their own k-mesh, these sums have 0.72 states per eV and atom at the Fermi level.", "The resistivity times λ is 13.7 × 10⁻¹⁶ Ω m² in the ab plane and 11.8 along c, with a harmonic mean of 13.0."]}, "run_times": {"this_property": ["r²SCAN single point with band energies, 3 runs (4 atoms, 448 k-points): from 10 s (bands at 216 k-points) to 16 s (bands at 90 k-points) on 4 vCPUs (Intel Xeon), summing to 38 s.", "BoltzTraP2, band interpolation and Boltzmann transport, 2 runs (4 atoms, 5 bands): 7 s (90 irreducible k-points) and 8 s (216 irreducible k-points) on 4 vCPUs (Intel Xeon).", "Together these used 3.5 vCPU-minutes."]}}